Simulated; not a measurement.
{"formula": "Na2BaBiH", "space_group": "P4/mmm", "property": "refractive index and optical absorption", "method": {"name": "r²SCAN+rVV10 by independent particles, moved to HSE06's gap, without excitons, local fields, phonons or spin–orbit coupling", "program": "dft", "known_error": "In our test on PbTe, whose gap spin–orbit coupling nearly closes, this method falsely made it a solar cell of 28% efficiency."}, "notes": ["If p, d or f levels of Bi form a band edge, spin–orbit coupling mixes them, which can shrink the spread between polarisations.", "The remaining notes are on the crystal's structure and ground state.", "Without spin–orbit coupling, the gap in r²SCAN+rVV10 of a compound of Pb, Bi or Po can be far wider than the real one, as it is in PbTe and Bi₂Te₃."], "caution": "Some of these results are doubtful; see the notes after them.", "values": {"refractive_index_at_long_wavelengths": 3.03, "electronic_permittivity": 9.19, "refractive_index_at_589_nm": 3.63, "refractive_index_at_589_nm_by_polarisation": {"across c": 3.59, "along c": 3.74}, "birefringence_at_long_wavelengths": 0.189, "birefringence_at_589_nm": 0.149, "abbe_number": null, "onset_of_direct_absorption_at_1_per_μm_eV": 1.17, "onset_above_band_gap_eV": 0.95, "onset_of_direct_absorption_at_10_per_μm_eV": 1.53, "direct_absorption_at_589_nm_per_μm": 17, "efficiency_of_an_ideal_solar_cell_0.5_μm_thick_by_direct_absorption_percent": 1.0}, "structure": {"cell": {"a": 5.025, "c": 5.396}, "sites": [["Na", "2e", 0, 0.5, 0.5], ["Ba", "1a", 0, 0, 0], ["Bi", "1c", 0.5, 0.5, 0], ["H", "1b", 0, 0, 0.5]], "relaxed_in": "r²SCAN+rVV10", "starting_structure": "a calculated one from the Alexandria database"}, "ground_state": {"method": "r²SCAN+rVV10", "program": "dft", "energy_above_hull_meV_per_atom": 67, "magnetic_order": "none"}, "notes_on_the_results": {"notes": ["Spin–orbit coupling takes much of HSE06's gap, so this spectrum, which lacks it, may be far from the real one.", "Every transition is moved up by 0.17 eV, which makes the least direct gap 1.17 eV, as in HSE06. The band gap in HSE06 is 0.22 eV, and without phonons nothing is absorbed between the two.", "The transition across r²SCAN+rVV10's least direct gap, at Γ, is allowed: its Kane energy 2|p|²/m is 3.75 eV, as a mean over polarisations (5.6 across c and 0.00 along c). That is summed over the 2 transitions within about 0.03 eV of the lowest.", "Some polarisation reaches 1 per μm at 1.17 eV, and at 1.27 eV all of them do, a spread of 0.10 eV. By axis, it is first reached at 1.17 eV across c and 1.27 eV along c.", "Up to 8 eV, the mean ε₂, smoothed by 0.1 eV, has peaks of 13 at 2.7 eV and 5.8 at 5.6 eV.", "Light of 589 nm lies above the direct gap, so the index there is the real part of a complex one, which we haven't tested and which can change fast with the wavelength. The mean index rises by 0.0082 from 656 to 486 nm, for an Abbe number of 323.7, which doesn't count, since the crystal absorbs at or near those wavelengths.", "Sunlight (AM1.5G) offers 69.0 mA/cm² above the band gap of 0.22 eV, of which a film 500 nm thick on a mirror, with no reflection at its front, absorbs 41.3 by direct transitions. With only the radiative loss of a perfect absorber with that gap, a film's efficiency would be 1.0%. With so indirect a gap a real film also absorbs with a phonon's help, as silicon does, and could be far more efficient.", "Spin–orbit coupling, which is left out, leaves little or no band gap, and may move the onsets too. A solar cell's efficiency could be far from this one.", "The onsets share the error of HSE06's gap. In our tests on 27 semiconductors to which it gave under 1 eV, HSE06 missed the measured gap by 0.2 eV on average.", "The remaining notes are on the crystal's structure and ground state.", "Spin–orbit coupling takes the ground state's density of states at the Fermi level from 0.00 to 0.06 per eV per atom."]}, "run_times": {"this_property": ["HSE06 single point with band energies (5 atoms, 108 k-points, bands at 5 k-points): 13 s on 16 vCPUs (Intel Xeon).", "r²SCAN+rVV10 single point with independent-particle optics (5 atoms, 432 k-points, 53 bands, k·p interpolation between the k-points): 37 s on 4 vCPUs (Intel Xeon).", "r²SCAN+rVV10 single point with independent-particle optics (5 atoms, 432 k-points, 1 k-point for the optics, 14 empty bands): 15 s on 4 vCPUs (Intel Xeon).", "Together these used 6.9 vCPU-minutes."]}}